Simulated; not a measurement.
{"formula": "Mg4Pt", "space_group": "Pbam", "property": "Bader charges", "method": {"name": "r²SCAN, with Bader's analysis of the density", "program": "our DFT code", "known_error": "In our tests on over 100 crystals, our DFT code's and VASP's mean charges of an element differed by 0.01 e in the median, and by about 0.3 e at most, in perchlorates, where our DFT code's match a calculation with all the electrons."}, "notes": ["Sites are numbered by element in the order of the structure's list, and are given only where an element's atoms differ by 0.05 e or more.", "A Bader charge is not an oxidation state: in a salt it's usually smaller, and in an alloy it also counts how the atoms share the space.", "Our own script averages the atoms' charges, and gives any maximum of the density on a bond between two like atoms of a non-metal or metalloid to those atoms.", "Electrons between the atoms, as in an electride, count as an atom's unless the density has a maximum there.", "The values leave out spin–orbit coupling."], "structure": {"cell": {"a": 5.599, "b": 7.971, "c": 4.629}, "sites": [["Mg", "4g", 0.0939, 0.3258, 0], ["Mg", "4h", 0.2322, 0.0753, 0.5], ["Pt", "2a", 0, 0, 0]], "relaxed_in": "r²SCAN", "starting_structure": "a calculated one from the Alexandria database"}, "values": {"mean_charges_e": {"Mg": 1.21, "Pt": -4.84}, "charges_of_unlike_sites_e": {"Mg1": 1.36, "Mg2": 1.05}, "mean_basin_volumes_Å3": {"Mg": 10.8, "Pt": 60.0}}, "ground_state": {"method": "r²SCAN", "program": "our DFT code", "energy_above_hull_meV_per_atom": 93, "magnetic_order": "none"}, "run_times": {"this_property": ["Our DFT code, r²SCAN single point with Bader charges (10 atoms, 420 k-points): 47 s on 4 vCPUs (Intel Xeon)."]}}